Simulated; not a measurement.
{"formula": "Rb2RuCl4F2", "space_group": "C2/m", "property": "refractive index and optical absorption", "method": {"name": "r²SCAN+rVV10 by independent particles, moved to HSE06's gap, without excitons, local fields, phonons or spin–orbit coupling", "program": "dft", "known_error": "We have no test on magnets, and in our tests on 54 other crystals with direct gaps over 1.2 eV, it missed the refractive index measured below the gap by 3% on average."}, "notes": ["The onsets share the error of HSE06's gap. In our one test on a magnet of a 4d or 5d metal HSE06's gap was about 2 eV wider than the measured one, and in 44 magnetic insulators of 3d metals it missed by 0.7 eV on average.", "The remaining notes are on the crystal's structure and ground state.", "Without a U, the gap in r²SCAN+rVV10 of a compound with moments on an open d shell can be several times too narrow.", "r²SCAN+rVV10 can choose the wrong magnetic order, or give one to a crystal that really has none."], "caution": "Some of these results are doubtful; see the notes after them.", "structure": {"cell": {"a": 9.077, "b": 9.842, "c": 6.664, "beta": 132.64}, "sites": [["Rb", "4g", 0, 0.2161, 0], ["Ru", "2c", 0, 0, 0.5], ["Cl", "4h", 0, 0.239, 0.5], ["Cl", "4i", 0.2808, 0, 0.9714], ["F", "4i", 0.1638, 0, 0.419]], "relaxed_in": "r²SCAN+rVV10", "starting_structure": "a calculated one, made by putting other elements into a structure from the Materials Project or the Crystallography Open Database and relaxing it with the learned potential PET-OMat"}, "values": {"refractive_index_at_long_wavelengths": 1.77, "electronic_permittivity": 3.13, "refractive_index_at_589_nm": 1.82, "refractive_index_at_589_nm_by_polarisation": {"at 10° from a": 1.7, "along b": 1.87, "nearly perpendicular to the ab plane": 1.88}, "birefringence_at_long_wavelengths": 0.145, "birefringence_at_589_nm": 0.178, "abbe_number": null, "onset_of_direct_absorption_at_1_per_μm_eV": 3.48, "onset_above_band_gap_eV": 1.16, "onset_of_direct_absorption_at_10_per_μm_eV": 3.53, "direct_absorption_at_589_nm_per_μm": 0, "efficiency_of_an_ideal_solar_cell_0.5_μm_thick_by_direct_absorption_percent": 4.5}, "ground_state": {"method": "r²SCAN+rVV10", "program": "dft", "energy_above_hull_meV_per_atom": 8, "magnetic_order": "antiferromagnetic"}, "notes_on_the_results": {"notes": ["Every transition is moved up by 1.51 eV, which makes the least direct gap 2.33 eV, as in HSE06. That is also its band gap, to within 0.02 eV.", "The transition across r²SCAN+rVV10's least direct gap is forbidden or nearly so: its Kane energy 2|p|²/m is under 0.01 eV. No transition at that point up to 3.0 eV higher has a mean Kane energy of 1 eV.", "Direct absorption that is under 1 per μm, but can still matter in a thick piece, begins at the least direct gap of 2.33 eV.", "Some polarisation reaches 1 per μm at 2.44 eV, but from 2.60 to 3.46 eV none does, and only at 3.51 eV do they all. The first polarisation lies along b and the last along b, 0° apart. In between, the strongest absorption falls back to 0.00 per μm, at 2.84 eV.", "Up to 9 eV, the mean ε₂, smoothed by 0.1 eV, has 5 peaks, of which the lowest in energy and the most prominent are 0.44 at 3.6 eV, 1.5 at 4.4 eV, 3.2 at 6.2 eV and 3.9 at 6.7 eV.", "The mean index rises by 0.0267 from 656 to 486 nm, for an Abbe number of 30.8, which doesn't count, since the crystal absorbs at or near those wavelengths.", "Sunlight (AM1.5G) offers 8.7 mA/cm² above the band gap of 2.32 eV, of which a film 500 nm thick on a mirror, with no reflection at its front, absorbs 2.5. With only the radiative loss of a perfect absorber with that gap, a film's efficiency would be 4.5%. That is as uncertain as the absorption near the edge.", "The shift exceeds the gap that it corrects, so the strength of the absorption near the edge is uncertain. Where that absorption is strong, the index is uncertain too, even at long wavelengths. In a magnet one shift for all transitions is crude, and those within an ion's own shell, which colour many such crystals, are missing.", "A weaker band lies below the main absorption, and the onset at 1 per μm may be either's.", "The remaining notes are on the crystal's structure and ground state.", "The ground state leaves out spin–orbit coupling, which is strong on Ru, and can change or remove the moments, and with them the order and any gap."]}, "run_times": {"this_property": ["HSE06 single point with band energies (18 atoms, 18 k-points, bands at 4 k-points, spin-polarised): 33 s on 16 vCPUs (AMD EPYC).", "r²SCAN+rVV10 single point with independent-particle optics (18 atoms, 96 k-points, 24-point k-mesh for the optics, 167 bands, k·p interpolation between the k-points, spin-polarised): 45 s on 16 vCPUs (AMD EPYC).", "r²SCAN+rVV10 single point with independent-particle optics (18 atoms, 96 k-points, 1 k-point for the optics, 37 empty bands, spin-polarised): 38 s on 16 vCPUs (AMD EPYC).", "Together these used 31 vCPU-minutes."]}}